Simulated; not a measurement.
{"formula": "YCoIr2Ga4", "space_group": "R-3m", "property": "Bader charges", "method": {"name": "r²SCAN, with Bader's analysis of the density", "program": "our DFT code", "known_error": "In our tests on over 100 crystals, our DFT code's and VASP's mean charges of an element differed by 0.01 e in the median, and by about 0.3 e at most, in perchlorates, where our DFT code's match a calculation with all the electrons."}, "notes": ["Sites are numbered by element in the order of the structure's list, and are given only where an element's atoms differ by 0.05 e or more.", "A Bader charge is not an oxidation state: in a salt it's usually smaller, and in an alloy it also counts how the atoms share the space.", "Our own script averages the atoms' charges, and gives any maximum of the density on a bond between two like atoms of a non-metal or metalloid to those atoms.", "Electrons between the atoms, as in an electride, count as an atom's unless the density has a maximum there.", "The values leave out spin–orbit coupling.", "The remaining notes are on the crystal's structure and ground state.", "r²SCAN puts the magnetic metals Cr, Fe and Co too low in energy beside many of their compounds, so one that has been made can seem unstable, most of all where that element is among its competing phases.", "r²SCAN can give a metal moments that are too large, or that the real one lacks, and can choose the wrong order."], "caution": "The crystal's structure or ground state is in some doubt; see the notes after the results.", "values": {"mean_charges_e": {"Y": 1.72, "Co": 0.03, "Ir": -1.46, "Ga": 0.29}, "charges_of_unlike_sites_e": {"Ga1": 0.6, "Ga2": -0.01}, "mean_basin_volumes_Å3": {"Y": 15.9, "Co": 11.4, "Ir": 22.6, "Ga": 13.9}}, "structure": {"cell": {"a": 4.178, "c": 25.382}, "sites": [["Y", "3a", 0, 0, 0], ["Co", "3b", 0, 0, 0.5], ["Ir", "6c", 0, 0, 0.2361], ["Ga", "6c", 0, 0, 0.134], ["Ga", "6c", 0, 0, 0.4016]], "relaxed_in": "r²SCAN", "starting_structure": "a calculated one from the Alexandria database"}, "ground_state": {"method": "r²SCAN", "program": "our DFT code", "energy_above_hull_meV_per_atom": 101, "magnetic_order": "antiferromagnetic"}, "notes_on_the_results": {"notes": ["The remaining notes are on the crystal's structure and ground state.", "A non-collinear magnetic order, of which none was calculated, is likely to be lower.", "In its magnetic order, a distortion shifts atoms by up to 0.02 Å, which is averaged out in the structure that is given."]}, "run_times": {"this_property": ["Our DFT code, r²SCAN single point with Bader charges (32 atoms, 200 k-points, spin-polarised): 2.5 min on 16 vCPUs (AMD EPYC)."]}}